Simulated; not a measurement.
{"formula": "Sn4GeTe5", "space_group": "R-3m", "property": "band gap under pressure", "method": {"name": "r²SCAN+rVV10, from cells of slightly less and more volume with the shape and atoms relaxed, at 0 K", "program": "dft", "known_error": "In our tests of r²SCAN on nine mostly stiff crystals without moments, the gap's dE/d ln V was on average 1.0 eV from the measured one and its dE/dP 7 meV per GPa, though a soft crystal's error per GPa can be many times that."}, "notes": ["The remaining notes are on the crystal's structure and ground state.", "The ground state's two gaps alone don't show whether spin–orbit coupling has inverted the bands."], "caution": "Some of these results are doubtful; see the notes after them.", "values": {"gap_slope_with_pressure_meV_per_GPa": null, "gap_slope_with_log_volume_eV": null, "least_direct_gap_slope_with_log_volume_eV": null, "hydrostatic_bulk_modulus_GPa": 48.4}, "measured": ["Measured on Sn0.8Ge0.2Te (alloy, Fm-3m): bulk modulus 36.89 GPa (diamond-anvil synchrotron X-ray diffraction at room temperature)."], "structure": {"cell": {"a": 4.417, "c": 54.267}, "sites": [["Sn", "6c", 0, 0, 0.2009], ["Sn", "6c", 0, 0, 0.3974], ["Ge", "3a", 0, 0, 0], ["Te", "3b", 0, 0, 0.5], ["Te", "6c", 0, 0, 0.0983], ["Te", "6c", 0, 0, 0.3034]], "relaxed_in": "r²SCAN+rVV10", "starting_structure": "a calculated one from the Alexandria database"}, "ground_state": {"method": "r²SCAN+rVV10", "program": "dft", "energy_above_hull_meV_per_atom": 14, "band_gap_eV": 0.06, "band_gap_with_spin_orbit_eV": 0.09, "magnetic_order": "none"}, "notes_on_the_results": {"notes": ["With 1% less and more volume (steps of 0.01 in ln V), and the shape and atoms relaxed, the pressure changes by +0.49 and −0.47 GPa, which is a bulk modulus of 48.4 GPa. Each 1% of volume changes a by 0.34% and c by 0.33%.", "The r²SCAN+rVV10 gap falls under 0.05 eV, which counts as none, when squeezed, so no slope is given. From the squeezed cell to the stretched one, the conduction bands begin 0.024, 0.056 and 0.088 eV above the top of the valence bands.", "Spin–orbit coupling may invert the bands, and these values, which leave it out, could then be far off.", "The remaining notes are on the crystal's structure and ground state.", "In r²SCAN+rVV10, a gap as narrow as this crystal's is often half the real one, or less."]}, "run_times": {"this_property": ["r²SCAN+rVV10 relaxation in a fixed cell, 5 runs (10 atoms, 169 k-points): from 6 s (3 steps) to 7 s (1 step) on 16 vCPUs (AMD EPYC), summing to 33 s.", "r²SCAN+rVV10 single point with band energies, 3 runs (10 atoms, 100 k-points, bands at 56 k-points): 6 to 8 s each on 16 vCPUs (AMD EPYC), summing to 22 s.", "Together these used 15 vCPU-minutes."]}}